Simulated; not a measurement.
{"formula": "Rb2ThCl6", "space_group": "P2_1/c", "property": "electric field gradients and quadrupole couplings", "method": {"name": "r²SCAN+rVV10", "program": "dft", "known_error": "In our tests on 74 crystals, 83 quadrupole couplings of various elements lay typically 10% from the measured ones, and within 25% four times in five, though small ones can be far off."}, "notes": ["The gradients are for atoms at rest. Vzz is the tensor's principal value of largest size. A coupling is the size of eQVzz/h, for the isotope's tabulated quadrupole moment Q (Stone, IAEA, INDC(NDS)-0833, 2021). A site's number counts its element's sites in the structure's order.", "Spin–orbit coupling is left out, which can move the gradients at and beside Th. In our tests it moved some heavy elements' by next to nothing, and Bi's in Bi₂Se₃ by over half.", "We haven't compared a gradient at Th with measurement, so the known error doesn't cover it.", "The remaining notes are on the crystal's structure and ground state.", "The gap of a halide in r²SCAN+rVV10 is typically 25 to 35% too narrow, by our tests."], "caution": "Some of these results are doubtful; see the notes after them.", "structure": {"cell": {"a": 7.135, "b": 8.215, "c": 12.178, "beta": 122.85}, "sites": [["Rb", "4e", 0.2776, 0.0812, 0.7392], ["Th", "2a", 0, 0, 0], ["Cl", "4e", 0.1705, 0.025, 0.2567], ["Cl", "4e", 0.2211, 0.7182, 0.0416], ["Cl", "4e", 0.3521, 0.1718, 0.0387]], "relaxed_in": "r²SCAN+rVV10", "starting_structure": "a calculated one from the Alexandria database"}, "values": {"sites": {"Rb": {"Vzz_1e21_V_per_m2": 1.0, "asymmetry": 0.86, "isotope": "87Rb", "quadrupole_coupling_size_MHz": 3.21, "highest_NQR_line_MHz": 1.79}, "Th": {"Vzz_1e21_V_per_m2": 5.87, "asymmetry": 0.72, "isotope": "229Th", "quadrupole_coupling_size_MHz": 442, "highest_NQR_line_MHz": 122}, "Cl1": {"Vzz_1e21_V_per_m2": 1.21, "asymmetry": 0.88, "Vzz_axis": "at 17° to its shortest bond (to Th)", "isotope": "35Cl", "quadrupole_coupling_size_MHz": 2.39, "highest_NQR_line_MHz": 1.34}, "Cl2": {"Vzz_1e21_V_per_m2": -2.27, "asymmetry": 0.88, "Vzz_axis": "at 77° to its shortest bond (to Th)", "isotope": "35Cl", "quadrupole_coupling_size_MHz": 4.49, "highest_NQR_line_MHz": 2.52}, "Cl3": {"Vzz_1e21_V_per_m2": 1.38, "asymmetry": 0.87, "Vzz_axis": "towards a neighbouring Th", "isotope": "35Cl", "quadrupole_coupling_size_MHz": 2.73, "highest_NQR_line_MHz": 1.53}}}, "ground_state": {"method": "r²SCAN+rVV10", "program": "dft", "energy_above_hull_meV_per_atom": 54, "magnetic_order": "none"}, "notes_on_the_results": {"notes": ["By Löwdin's projections, Cl1's p orbital along the axis of Vzz holds 1.78 electrons, and the two across it 1.86 each on average; Cl2's p orbital along the axis of Vzz holds 1.87 electrons, and the two across it 1.82 each on average; Cl3's p orbital along the axis of Vzz holds 1.78 electrons, and the two across it 1.86 each on average. These counts move charge from anions to cations, so they compare only between sites with like neighbours, and to about 0.03 electron. In our tests an imbalance of under 0.2 electron followed the gradient poorly.", "Where the asymmetry is near 1, Vzz's sign and axis say little.", "The remaining notes are on the crystal's structure and ground state.", "The crystal's relaxation moved far from the starting structure.", "The crystal lies 54 meV per atom above another structure of this formula, one built by analogy with a form of In₂ThBr₆, in space group C2/c."]}, "run_times": {"this_property": ["r²SCAN+rVV10 single point with electric field gradients (18 atoms, 72 k-points): 17 s on 16 vCPUs (Intel Xeon).", "r²SCAN+rVV10 single point (18 atoms, 72 k-points): 21 s on 16 vCPUs (Intel Xeon).", "Together these used 10 vCPU-minutes."]}}